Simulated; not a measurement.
{"formula": "Sr9Cr5O18", "space_group": "Cmc2_1", "property": "electric field gradients and quadrupole couplings", "method": {"name": "r²SCAN+U (U = 1 eV on Cr)", "program": "dft", "known_error": "In our tests on 74 crystals, none a known magnet or with a U, 83 quadrupole couplings lay typically 10% from the measured ones, but small ones can be far off, and in four salts with nearly degenerate d orbitals Fe's Mössbauer splittings were mostly 1.6 to 3 times too large."}, "notes": ["The gradients are for atoms at rest. Vzz is the tensor's principal value of largest size. A coupling is the size of eQVzz/h, for the isotope's tabulated quadrupole moment Q (Stone, IAEA, INDC(NDS)-0833, 2021). A site's number counts its element's sites in the structure's order.", "The gradients are those of the magnetic state, whose order, uneven filling of the orbitals or slight distortion can give a site a gradient or an asymmetry that the structure's symmetry forbids. Where it makes a site's atoms differ, the largest is given. An NQR line leaves out the hyperfine field of that order, which would split it.", "The remaining notes are on the crystal's structure and ground state.", "In our tests on oxides, the gap in r²SCAN with a U missed measured ones by 0.5 eV on average, and was about as often too wide as too narrow.", "r²SCAN+U can choose the wrong magnetic order, or give one to a crystal that really has none."], "caution": "Some of these results are doubtful; see the notes after them.", "structure": {"cell": {"a": 30.098, "b": 5.403, "c": 10.797}, "sites": [["Sr", "4a", 0, -0.0115, 0], ["Sr", "8b", 0.0841, 0.0057, 0.247], ["Sr", "8b", 0.0845, 0.4854, 0.0003], ["Sr", "8b", 0.2033, -0.0002, 0.748], ["Sr", "8b", 0.2059, 0.4845, 0.9976], ["Cr", "4a", 0, 0.4343, 0.7811], ["Cr", "8b", 0.1443, 0.0094, 0.4977], ["Cr", "8b", 0.1536, 0.4995, 0.7478], ["O", "4a", 0, 0.1025, 0.7589], ["O", "4a", 0, 0.4773, 0.9466], ["O", "8b", 0.0525, 0.4611, 0.2274], ["O", "8b", 0.0782, 0.0057, 0.4985], ["O", "8b", 0.145, 0.2436, 0.8686], ["O", "8b", 0.1414, 0.2728, 0.6288], ["O", "8b", 0.1412, 0.2745, 0.3671], ["O", "8b", 0.1461, 0.2444, 0.1263], ["O", "8b", 0.2117, 0.0292, 0.497], ["O", "8b", 0.2129, 0.4987, 0.7483]], "relaxed_in": "r²SCAN+U (U = 1 eV on Cr)", "starting_structure": "a calculated one from the Materials Project"}, "values": {"sites": {"Sr1": {"Vzz_1e21_V_per_m2": -16.9, "asymmetry": 0.31, "isotope": "87Sr", "quadrupole_coupling_size_MHz": 124, "highest_NQR_line_MHz": 20.6}, "Sr2": {"Vzz_1e21_V_per_m2": 3.75, "asymmetry": 0.51, "isotope": "87Sr", "quadrupole_coupling_size_MHz": 27.7, "highest_NQR_line_MHz": 4.52}, "Sr3": {"Vzz_1e21_V_per_m2": 3.77, "asymmetry": 0.88, "isotope": "87Sr", "quadrupole_coupling_size_MHz": 27.8, "highest_NQR_line_MHz": 4.33}, "Sr4": {"Vzz_1e21_V_per_m2": 3.81, "asymmetry": 0.24, "isotope": "87Sr", "quadrupole_coupling_size_MHz": 28.1, "highest_NQR_line_MHz": 4.66}, "Sr5": {"Vzz_1e21_V_per_m2": -5.35, "asymmetry": 0.8, "isotope": "87Sr", "quadrupole_coupling_size_MHz": 39.4, "highest_NQR_line_MHz": 6.22}, "Cr1": {"Vzz_1e21_V_per_m2": 4.66, "asymmetry": 0.49, "isotope": "53Cr", "quadrupole_coupling_size_MHz": 16.9, "highest_NQR_line_MHz": 8.78}, "Cr2": {"Vzz_1e21_V_per_m2": -2.56, "asymmetry": 0.05, "isotope": "53Cr", "quadrupole_coupling_size_MHz": 9.28, "highest_NQR_line_MHz": 4.64}, "Cr3": {"Vzz_1e21_V_per_m2": 14.0, "asymmetry": 0.61, "isotope": "53Cr", "quadrupole_coupling_size_MHz": 50.9, "highest_NQR_line_MHz": 27.0}, "O1": {"Vzz_1e21_V_per_m2": 4.75, "asymmetry": 0.32, "Vzz_axis": "towards a neighbouring Cr", "isotope": "17O", "quadrupole_coupling_size_MHz": 2.94, "highest_NQR_line_MHz": 0.865}, "O2": {"Vzz_1e21_V_per_m2": 4.57, "asymmetry": 0.31, "Vzz_axis": "towards a neighbouring Cr", "isotope": "17O", "quadrupole_coupling_size_MHz": 2.83, "highest_NQR_line_MHz": 0.833}, "O3": {"Vzz_1e21_V_per_m2": 3.72, "asymmetry": 0.66, "Vzz_axis": "at 19° to its shortest bond (to Cr)", "isotope": "17O", "quadrupole_coupling_size_MHz": 2.3, "highest_NQR_line_MHz": 0.645}, "O4": {"Vzz_1e21_V_per_m2": 1.8, "asymmetry": 0.03, "Vzz_axis": "along a (towards a neighbouring Cr)", "isotope": "17O", "quadrupole_coupling_size_MHz": 1.11, "highest_NQR_line_MHz": 0.334}, "O5": {"Vzz_1e21_V_per_m2": 6.42, "asymmetry": 0.62, "Vzz_axis": "towards a neighbouring Cr", "isotope": "17O", "quadrupole_coupling_size_MHz": 3.98, "highest_NQR_line_MHz": 1.12}, "O6": {"Vzz_1e21_V_per_m2": -6.84, "asymmetry": 0.76, "Vzz_axis": "at 89° to its shortest bond (to Cr)", "isotope": "17O", "quadrupole_coupling_size_MHz": 4.24, "highest_NQR_line_MHz": 1.17}, "O7": {"Vzz_1e21_V_per_m2": -6.82, "asymmetry": 0.77, "Vzz_axis": "at 89° to its shortest bond (to Cr)", "isotope": "17O", "quadrupole_coupling_size_MHz": 4.22, "highest_NQR_line_MHz": 1.16}, "O8": {"Vzz_1e21_V_per_m2": 6.6, "asymmetry": 0.53, "Vzz_axis": "towards a neighbouring Cr", "isotope": "17O", "quadrupole_coupling_size_MHz": 4.09, "highest_NQR_line_MHz": 1.17}, "O9": {"Vzz_1e21_V_per_m2": 2.15, "asymmetry": 0.34, "Vzz_axis": "along a (towards a neighbouring Cr)", "isotope": "17O", "quadrupole_coupling_size_MHz": 1.33, "highest_NQR_line_MHz": 0.39}, "O10": {"Vzz_1e21_V_per_m2": -5.42, "asymmetry": 0.88, "Vzz_axis": "at 90° to its shortest bond (to Cr)", "isotope": "17O", "quadrupole_coupling_size_MHz": 3.36, "highest_NQR_line_MHz": 0.906}}}, "ground_state": {"method": "r²SCAN+U", "program": "dft", "energy_above_hull_meV_per_atom": 0, "magnetic_order": "ferrimagnetic", "kind_of_order_is_decided_in_this_method": false}, "notes_on_the_results": {"notes": ["By Löwdin's projections, O6's p orbital along the axis of Vzz holds 1.75 electrons, and the two across it 1.60 each on average; O7's p orbital along the axis of Vzz holds 1.75 electrons, and the two across it 1.60 each on average; O8's p orbital along the axis of Vzz holds 1.57 electrons, and the two across it 1.72 each on average. These counts move charge from anions to cations, so they compare only between sites with like neighbours, and to about 0.03 electron. In our tests an imbalance of under 0.2 electron followed the gradient poorly.", "Where the asymmetry is near 1, Vzz's sign and axis say little.", "The remaining notes are on the crystal's structure and ground state.", "The magnetic order is undecided, since the lowest states are too close to rank with confidence.", "The electrons with a U may settle in several states, and this is the lowest that a search found in this cell."]}, "run_times": {"this_property": ["r²SCAN+U single point with electric field gradients (64 atoms, 60 k-points, spin-polarised): 14 min on 16 vCPUs (Intel Xeon).", "r²SCAN+U single point (64 atoms, 60 k-points, spin-polarised): 6.8 min on 16 vCPUs (Intel Xeon).", "Together these used 5.6 vCPU-hours."]}}